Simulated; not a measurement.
{"material": "amorphous SiO₂/largely crystalline HfO₂ with an oxide layer of 75% Sn and 25% Y", "family": "dipole layers between amorphous silica and largely crystalline hafnia", "design": {"dopant": "Sn", "codopant": "Y", "share": 25}, "added_cations_1e14_per_cm2": {"Sn": 5.44, "Y": 1.81}, "method": "Learned potentials made this structure. NEP89 quenched the two films, and PET-MAD relaxed them, and then, with every mass set to 25 u, melted the middle of the stack at 5000 K, held it at 3200 K for 4.5 ps, cooled it to 1400 K in 9 ps and then to 100 K, and relaxed it. r²SCAN at 500 eV (PAW, Γ point, dipole correction) then relaxed it for up to 12 steps, towards 0.12 eV/Å. Atoms tagged 0 stayed where the potentials put them, and those tagged 2 moved as one body. The undoped stacks' and crystalline oxides' values were calculated beforehand in the DFT code, with the same PAW files. A threshold shift is the vacuum step of a blank, which is the same stack with a layer of HfO₂, less this stack's.", "check_against_measurements": "This method missed its check: for six elements, differences between mean shifts were 0.32 V off, where 0.25 was allowed and predicting no change gives 0.44. That supports a large change's direction, and not its size. The other quantities are unchecked. No measured shift was compared for Sn. Measured with Y alone, in other stacks: −0.14 V for 0.1 nm of its oxide, and −0.22 V for 0.7 nm (Zheng et al., IEEE Transactions on Electron Devices, 2022).", "limits": "There is no silicon channel, gate metal or fixed charge, and the layer was put at the interface by hand. The potentials have no explicit long-range electrostatics. PET-MAD's energies favour large dipoles more than r²SCAN's do, so it probably exaggerates differences between layers. The slab's free faces can set its gap. The melt's height is fixed by an assumed volume for each oxide, which the added thickness mostly repeats.", "note": "This is one small glass. Its step scatters from glass to glass by 0.6 to 1.2 V, depending on the layer, so only the mean of many is a prediction. A state's shares are as the DFT code divides it among the atoms, and another division would give other shares.", "zero_of_the_shifts": "The blank only adds HfO₂ to HfO₂, which should shift nothing, yet its vacuum step lies 0.26 ± 0.05 V from that of the stack with no layer, for an unknown cause. So the zero of these shifts is unsure by about that much, and those from the blank were mostly more negative than the measured ones. This layer's mean shift is negative from the blank and positive from the stack with no layer, so the calculation doesn't show which way it moves a threshold.", "threshold_shift_of_all_cells_V": {"mean": -0.056, "standard_error": 0.067, "cells": 123, "mean_from_the_stack_with_no_layer": 0.187}, "r2SCAN": {"vacuum_step_hafnia_less_silica_eV": -2.141, "slab_gap_eV": 2.673, "highest_filled_state_shares": {"O": 0.93, "Si": 0.0, "Hf": 0.05, "Sn": 0.0, "Y": 0.02}, "lowest_empty_state_shares": {"O": 0.59, "Si": 0.01, "Hf": 0.09, "Sn": 0.3, "Y": 0.01}, "threshold_shift_V": 0.648, "largest_force_left_eV_per_angstrom": 0.085, "dopants": {"Sn": {"effective_coordination_number": 5.17, "oxygen_bond_angstrom": 2.047, "share_of_its_oxygens_on_Si": 0.4, "share_of_its_oxygens_on_Hf": 0.48}, "Y": {"effective_coordination_number": 4.04, "oxygen_bond_angstrom": 2.185, "share_of_its_oxygens_on_Si": 0.44, "share_of_its_oxygens_on_Hf": 0.44}}, "Si_O_Si_bridges": 41, "oxygens_on_one_Si": 14, "O_O_bonds": 0}, "HSE06_on_that_structure": {"vacuum_step_hafnia_less_silica_eV": -2.265, "slab_gap_eV": 3.67}, "structure_from_the_learned_potentials": {"cell_angstrom": [10.5, 10.5, 29.0], "elements": "O Si Si O O Si Si O O Si O O Si O O O O O Si O O O O O O O O O Si O O Si O O O Si Si O O O Si O O O Si O O Si O O Si Si Si O Si O O O O Si O O Si Si Si O Si Si O O O O Hf Hf O Hf Hf O O O Hf Hf O O O O O O O O O O Hf O O O Hf Hf Hf O O O O O O Hf O Hf O O O O O O O O O Hf Hf Hf O O O Hf O O O Hf O O Hf Hf Hf O O Hf O O Hf O O Hf O Hf O O O Sn O O Y O Y O Sn O O O O O Sn O Sn Sn O O Sn", "tags": "10001011111010010011000010101010111011110000100001011100011010100010011012111211221212221212222112122111222112121122222121111112121121222211112211111111111111111111111", "positions_angstrom": [[10.374, 0.139, 9.803], [2.773, 7.508, 5.929], [5.548, 6.995, 6.733], [3.584, 1.217, 7.674], [2.386, 0.556, 9.953], [3.217, 6.475, 8.439], [9.605, 5.139, 10.374], [1.011, 1.886, 11.693], [4.87, 0.111, 9.774], [6.222, 9.968, 10.414], [8.463, 2.363, 9.21], [2.497, 7.604, 7.528], [1.079, 0.473, 10.887], [8.548, 8.969, 5.771], [0.393, 4.509, 6.508], [3.404, 1.326, 16.497], [6.854, 7.806, 7.245], [10.115, 5.268, 8.87], [3.709, 1.101, 9.265], [1.004, 6.559, 12.711], [9.142, 8.653, 8.341], [6.147, 5.694, 5.971], [2.276, 0.732, 5.542], [8.913, 0.657, 7.308], [10.402, 4.103, 11.261], [10.33, 0.14, 5.164], [1.118, 9.801, 11.996], [8.212, 4.478, 7.215], [3.402, 8.372, 16.033], [4.796, 1.503, 5.392], [8.038, 4.604, 10.536], [2.027, 4.667, 6.461], [2.989, 6.552, 10.051], [3.966, 7.342, 17.19], [3.869, 2.688, 9.559], [0.05, 9.358, 8.762], [5.138, 3.64, 9.388], [2.278, 9.422, 16.626], [6.226, 8.385, 10.594], [8.624, 0.353, 13.591], [6.69, 4.342, 6.672], [7.545, 0.778, 5.048], [4.416, 7.71, 5.777], [2.776, 3.269, 6.052], [7.328, 1.095, 12.877], [5.593, 3.934, 7.814], [2.401, 5.958, 5.493], [9.656, 5.201, 7.323], [9.346, 6.672, 6.712], [6.295, 1.482, 14.024], [8.824, 0.057, 5.776], [1.232, 3.467, 11.922], [9.042, 9.301, 13.718], [0.81, 8.247, 9.661], [1.202, 10.078, 5.869], [2.55, 5.073, 7.949], [4.798, 6.534, 8.093], [9.448, 6.629, 10.901], [4.905, 4.938, 10.358], [6.364, 1.635, 5.805], [6.222, 2.765, 10.191], [6.475, 1.238, 7.387], [7.759, 2.971, 10.55], [3.366, 1.736, 6.158], [7.773, 1.135, 8.37], [0.888, 9.844, 7.459], [3.509, 5.407, 11.111], [8.456, 7.984, 7.037], [6.737, 3.186, 5.56], [2.468, 4.17, 11.162], [7.411, 0.0, 9.443], [1.851, 8.677, 5.276], [4.601, 3.41, 19.827], [4.566, 2.231, 23.526], [0.992, 2.026, 17.891], [8.12, 3.339, 19.813], [1.079, 8.59, 19.821], [2.815, 1.082, 23.951], [4.538, 4.884, 18.294], [4.468, 9.2, 15.158], [2.813, 10.148, 22.423], [6.319, 10.146, 22.422], [8.171, 4.904, 18.324], [4.566, 3.484, 21.945], [6.331, 0.424, 16.588], [6.318, 8.774, 23.892], [9.816, 8.773, 23.903], [8.077, 8.736, 21.94], [4.732, 2.068, 18.38], [2.814, 6.335, 23.952], [3.439, 1.758, 14.039], [4.566, 0.759, 22.136], [9.814, 4.893, 22.428], [8.066, 6.011, 22.132], [6.317, 1.082, 23.95], [8.118, 1.892, 18.3], [6.336, 5.828, 18.132], [4.566, 7.481, 23.523], [2.81, 5.935, 18.246], [1.058, 8.735, 21.94], [8.068, 3.486, 21.943], [9.742, 9.819, 20.299], [6.25, 9.89, 20.364], [6.414, 2.204, 20.212], [1.065, 0.762, 22.134], [2.812, 4.894, 22.43], [4.564, 6.008, 22.137], [1.117, 3.283, 19.74], [6.344, 4.692, 20.151], [6.317, 3.523, 23.898], [9.915, 2.156, 20.048], [8.068, 0.762, 22.131], [6.225, 7.419, 19.538], [9.607, 7.372, 19.634], [1.065, 3.484, 21.947], [2.812, 8.774, 23.891], [6.316, 6.333, 23.95], [8.068, 2.229, 23.525], [6.316, 4.895, 22.427], [6.261, 0.827, 18.732], [4.567, 8.734, 21.94], [7.608, 6.14, 13.523], [2.811, 4.658, 20.199], [4.727, 0.723, 15.037], [6.542, 5.293, 16.252], [9.679, 9.892, 16.807], [9.894, 4.685, 20.217], [8.067, 7.481, 23.523], [7.877, 8.629, 14.729], [9.812, 3.521, 23.901], [7.957, 8.523, 19.93], [2.85, 0.756, 18.329], [1.062, 7.482, 23.524], [2.266, 7.497, 15.152], [9.813, 6.33, 23.952], [9.816, 10.143, 22.425], [9.816, 1.078, 23.952], [1.063, 6.01, 22.136], [4.505, 8.617, 19.843], [6.526, 0.098, 11.888], [4.544, 9.985, 18.428], [9.952, 5.876, 18.362], [2.816, 3.524, 23.902], [1.065, 2.228, 23.529], [8.02, 2.295, 11.984], [2.608, 4.839, 15.723], [1.374, 3.854, 13.505], [0.366, 8.006, 11.585], [3.781, 5.899, 12.63], [7.28, 7.6, 17.117], [2.161, 2.728, 15.377], [7.877, 9.888, 18.519], [7.387, 6.924, 11.608], [1.044, 7.359, 17.975], [9.857, 0.743, 18.545], [1.07, 10.136, 18.642], [9.701, 6.645, 16.314], [10.458, 8.943, 14.38], [8.958, 8.559, 12.288], [1.113, 4.744, 18.216], [7.824, 6.499, 15.385], [2.888, 7.318, 19.728], [0.545, 8.401, 16.191], [2.281, 5.775, 13.99], [2.77, 2.111, 19.884], [2.809, 9.791, 20.339], [7.673, 9.503, 16.538]]}, "structure_after_r2SCAN": {"cell_angstrom": [10.5, 10.5, 29.0], "elements": "O Si Si O O Si Si O O Si O O Si O O O O O Si O O O O O O O O O Si O O Si O O O Si Si O O O Si O O O Si O O Si O O Si Si Si O Si O O O O Si O O Si Si Si O Si Si O O O O Hf Hf O Hf Hf O O O Hf Hf O O O O O O O O O O Hf O O O Hf Hf Hf O O O O O O Hf O Hf O O O O O O O O O Hf Hf Hf O O O Hf O O O Hf O O Hf Hf Hf O O Hf O O Hf O O Hf O Hf O O O Sn O O Y O Y O Sn O O O O O Sn O Sn Sn O O Sn", "tags": "10001011111010010011000010101010111011110000100001011100011010100010011012111211221212221212222112122111222112121122222121111112121121222211112211111111111111111111111", "positions_angstrom": [[10.335, 0.169, 9.768], [2.773, 7.508, 5.929], [5.548, 6.995, 6.733], [3.584, 1.217, 7.674], [2.326, 0.67, 9.954], [3.217, 6.475, 8.439], [9.55, 5.258, 10.353], [0.892, 2.019, 11.639], [4.82, 0.225, 9.8], [6.159, 10.078, 10.433], [8.436, 2.404, 9.169], [2.497, 7.604, 7.528], [1.006, 0.591, 10.858], [8.548, 8.969, 5.771], [0.393, 4.509, 6.508], [3.297, 1.665, 16.315], [6.854, 7.806, 7.245], [10.115, 5.268, 8.87], [3.657, 1.184, 9.264], [0.897, 6.718, 12.659], [9.142, 8.653, 8.341], [6.147, 5.694, 5.971], [2.276, 0.732, 5.542], [8.913, 0.657, 7.308], [10.317, 4.256, 11.292], [10.33, 0.14, 5.164], [1.041, 9.937, 11.983], [8.212, 4.478, 7.215], [3.276, 8.731, 15.82], [4.796, 1.503, 5.392], [7.984, 4.702, 10.424], [2.027, 4.667, 6.461], [2.975, 6.596, 10.037], [3.858, 7.772, 17.037], [3.812, 2.775, 9.527], [0.05, 9.358, 8.762], [5.104, 3.69, 9.377], [2.126, 9.784, 16.349], [6.089, 8.502, 10.637], [8.442, 0.572, 13.605], [6.69, 4.342, 6.672], [7.545, 0.778, 5.048], [4.416, 7.71, 5.777], [2.776, 3.269, 6.052], [7.204, 1.341, 12.81], [5.593, 3.934, 7.814], [2.401, 5.958, 5.493], [9.656, 5.201, 7.323], [9.346, 6.672, 6.712], [6.127, 1.873, 13.852], [8.824, 0.057, 5.776], [1.15, 3.59, 11.906], [8.828, 9.507, 13.534], [0.814, 8.282, 9.686], [1.202, 10.078, 5.869], [2.55, 5.073, 7.949], [4.798, 6.534, 8.093], [9.344, 6.756, 10.843], [4.876, 4.981, 10.371], [6.364, 1.635, 5.805], [6.185, 2.818, 10.18], [6.475, 1.238, 7.387], [7.729, 3.071, 10.468], [3.366, 1.736, 6.158], [7.773, 1.135, 8.37], [0.888, 9.844, 7.459], [3.468, 5.461, 11.101], [8.456, 7.984, 7.037], [6.737, 3.186, 5.56], [2.414, 4.239, 11.148], [7.386, 0.036, 9.47], [1.851, 8.677, 5.276], [4.435, 3.856, 19.565], [4.391, 2.71, 23.246], [0.853, 2.432, 17.603], [7.947, 3.79, 19.531], [0.911, 9.012, 19.56], [2.64, 1.562, 23.67], [4.371, 5.313, 18.061], [4.344, 9.534, 14.932], [2.638, 10.628, 22.143], [6.143, 10.626, 22.141], [7.974, 5.338, 18.053], [4.39, 3.963, 21.664], [6.19, 0.766, 16.345], [6.143, 9.254, 23.611], [9.641, 9.253, 23.622], [7.902, 9.215, 21.66], [4.55, 2.488, 18.158], [2.638, 6.815, 23.672], [3.158, 2.01, 13.856], [4.391, 1.239, 21.855], [9.638, 5.373, 22.147], [7.89, 6.491, 21.852], [6.142, 1.562, 23.669], [7.973, 2.355, 18.012], [6.143, 6.306, 17.938], [4.39, 7.961, 23.243], [2.623, 6.308, 17.971], [0.882, 9.215, 21.66], [7.893, 3.965, 21.662], [9.566, 10.306, 20.03], [6.103, 10.36, 20.076], [6.261, 2.67, 19.921], [0.89, 1.242, 21.854], [2.637, 5.374, 22.15], [4.389, 6.488, 21.856], [0.935, 3.73, 19.492], [6.173, 5.159, 19.9], [6.142, 4.003, 23.617], [9.748, 2.603, 19.765], [7.893, 1.242, 21.851], [6.039, 7.872, 19.344], [9.468, 7.84, 19.422], [0.889, 3.964, 21.667], [2.636, 9.254, 23.611], [6.14, 6.813, 23.67], [7.893, 2.709, 23.245], [6.14, 5.375, 22.146], [6.105, 1.264, 18.451], [4.392, 9.214, 21.66], [7.625, 6.302, 13.394], [2.622, 5.125, 19.916], [4.53, 1.068, 14.797], [6.24, 5.848, 16.024], [9.548, 10.279, 16.504], [9.695, 5.137, 19.966], [7.892, 7.961, 23.242], [7.65, 8.856, 14.552], [9.636, 4.001, 23.621], [7.789, 8.977, 19.646], [2.702, 1.163, 18.152], [0.887, 7.962, 23.244], [2.176, 7.77, 14.997], [9.637, 6.809, 23.672], [9.641, 10.623, 22.145], [9.64, 1.558, 23.672], [0.888, 6.49, 21.856], [4.32, 9.034, 19.569], [6.448, 0.255, 11.89], [4.398, 10.404, 18.169], [9.75, 6.323, 18.141], [2.64, 4.004, 23.622], [0.89, 2.708, 23.249], [8.011, 2.453, 11.922], [2.434, 5.14, 15.714], [1.256, 4.072, 13.469], [0.229, 8.169, 11.574], [3.715, 5.991, 12.613], [7.306, 8.008, 17.07], [1.919, 2.985, 15.318], [7.78, 10.377, 18.258], [7.245, 6.969, 11.473], [0.862, 7.764, 17.736], [9.683, 1.164, 18.283], [0.89, 10.548, 18.366], [9.582, 6.954, 16.085], [10.252, 9.095, 14.156], [8.784, 8.8, 12.095], [0.885, 5.166, 17.988], [7.721, 6.821, 15.224], [2.69, 7.777, 19.464], [0.418, 8.749, 15.961], [2.186, 5.993, 13.925], [2.588, 2.575, 19.648], [2.649, 10.276, 20.047], [7.551, 9.875, 16.3]]}, "run_times": ["melt and quench of 2 cells with the learned potential PET-MAD, 64 runs (167 atoms): 2,192 to 5,399 s each on 4 vCPUs (AMD EPYC, Intel Xeon).", "r²SCAN relaxation, 127 runs (167 atoms): 117 to 1,279 s each on 16 vCPUs (AMD EPYC, Intel Xeon).", "HSE06 single point, 4 runs (167 atoms): 496 to 995 s each on 16 vCPUs (AMD EPYC, Intel Xeon)."]}